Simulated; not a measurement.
{"material": "La(111) on TiSi₂(111) (C49 structure)", "family": "metal films on ceramics with which they would react", "design": {"metal": "La(111)", "substrate": "C49-TiSi2(111)"}, "interface": "La(111) on TiSi₂(111) (C49 structure)", "metal_structure": "fcc", "model": "A clean film on a clean face, at 0 K. It is strained to a common cell with at least six of its atoms to a layer, and never to a smaller one or a multiple of that, even where the two lattices match, so it usually meets the face at many different sites. The work of adhesion is the work to part them, or twice the metal's surface energy if that is less. The contact angle follows from it by the Young–Dupré equation.", "method": "r²SCAN+rVV10 with PAW at 450 eV, in the DFT code. The learned potential PET-MAD searched for the face's reconstruction and the film's placing, and DFT relaxed the lowest that it found, with the ceramic's lower half held and the film's outer layers rigid. There is no dipole correction. Each material's crystal and surface energy, and an insulator's band edges, were calculated once beforehand, and aren't among this design's timed runs.", "check_against_measurements": {"summary": "This method failed its check. On 45 pairs that would react, changes in the work of adhesion were 1.3 J/m² from those of liquid drops, mostly read at second hand, where 0.45 was allowed and predicting none gives 0.94. Under half of the large changes had the right sign. The drops' works were divided by 0.78, for temperature. A real drop lies on the products of its reaction, while this film lies on the unreacted crystal. The angle was not scored, and the height and any barrier are unchecked.", "properties": {}}, "caution": "Some of these results are doubtful; see the notes after them.", "work_of_adhesion_J_per_m2": 1.7, "work_to_part_J_per_m2": 2.82, "work_to_part_before_sides_relax_J_per_m2": 3.37, "work_to_part_by_PET_MAD_J_per_m2": 2.58, "given_back_as_sides_relax_J_per_m2": {"film": 0.35, "ceramic": 0.2}, "contact_angle_degrees": 0, "metal_surface_energy_J_per_m2": 0.85, "ceramic_surface_energy_mean_of_both_faces_J_per_m2": 1.95, "first_layer_above_highest_ceramic_atom_angstrom": 1.9, "first_layer_to_nearest_ceramic_atom": {"La–Si": {"least_angstrom": 2.83, "mean_angstrom": 2.91, "film_atoms": 6, "film_atoms_near_the_least": 6, "near_means_within_angstrom": 0.35}, "La–Ti": {"least_angstrom": 3.38, "mean_angstrom": 3.61, "film_atoms": 6, "film_atoms_near_the_least": 5, "near_means_within_angstrom": 0.35}}, "in_the_top_angstrom_of_a_cell_of_the_bare_face": "3 Si and 1 Ti", "area_angstrom2": 68.6, "film_principal_strains": [0.026, -0.059], "angle_as_laid_between_film_shortest_in_plane_bond_and_face_shortest_repeat_degrees": 17.8, "k_mesh": [4, 3, 1], "crystals": ["TiSi₂ is indexed in Cmcm, with a = 3.521 Å, b = 13.469 Å, c = 3.562 Å, as DFT relaxed it. It started from the Materials Project's entry mp-1077503, which PET-MAD relaxed first."], "structure_relaxed_by_PET_MAD": {"cell_angstrom": [[-6.961, 0.0, 0.0], [-1.781, -9.859, 0.0], [0.0, 0.0, 31.463]], "elements": ["Si", "Si", "Ti", "Ti", "Ti", "Ti", "Si", "Si", "Si", "Si", "Si", "Si", "Si", "Si", "Ti", "Ti", "Ti", "Ti", "Si", "Si", "Si", "Si", "Si", "Si", "Si", "Si", "Ti", "Ti", "Ti", "Ti", "Si", "Si", "Si", "Si", "Si", "Si", "Si", "Si", "Ti", "Ti", "Ti", "Ti", "Si", "Si", "Si", "Si", "Si", "Si", "La", "La", "La", "La", "La", "La", "La", "La", "La", "La", "La", "La", "La", "La", "La", "La", "La", "La", "La", "La", "La", "La", "La", "La"], "positions_angstrom": [[-7.189, -1.939, 5.5], [-8.08, -6.868, 5.5], [-1.224, -4.316, 5.846], [-2.115, -9.245, 5.846], [-4.807, -1.156, 6.572], [-5.698, -6.085, 6.572], [-5.683, -3.538, 6.356], [-6.574, -8.467, 6.356], [-2.384, -0.308, 7.154], [-3.274, -5.237, 7.154], [-2.83, -2.762, 7.19], [-3.721, -7.691, 7.19], [-7.198, -4.496, 8.098], [-8.089, -9.425, 8.098], [-0.412, -1.949, 8.179], [-1.303, -6.878, 8.179], [-4.742, -3.685, 8.912], [-5.633, -8.614, 8.912], [-4.794, -1.136, 9.05], [-5.685, -6.065, 9.05], [-2.362, -2.85, 9.744], [-3.253, -7.779, 9.744], [-1.926, -0.384, 9.746], [-2.817, -5.313, 9.746], [-6.394, -2.117, 10.552], [-7.311, -7.03, 10.5], [-7.395, -4.469, 10.694], [-8.294, -9.414, 10.654], [-3.837, -1.313, 11.421], [-4.725, -6.238, 11.408], [-4.864, -3.674, 11.527], [-5.819, -8.612, 11.457], [-1.468, -0.494, 12.225], [-2.378, -5.39, 12.236], [-1.932, -2.942, 12.294], [-2.847, -7.868, 12.099], [-6.299, -4.701, 13.166], [-7.372, -9.537, 13.136], [-6.522, -2.107, 13.095], [-7.386, -6.996, 12.972], [-3.826, -3.844, 13.865], [-4.74, -8.838, 13.681], [-4.238, -1.258, 14.202], [-4.767, -6.369, 14.241], [-1.443, -3.007, 14.796], [-2.432, -7.904, 14.371], [-1.03, -0.42, 14.732], [-1.786, -5.574, 14.674], [-8.085, -11.687, 16.732], [-11.556, -14.344, 17.25], [-12.321, -17.943, 17.009], [-11.756, -11.172, 16.9], [-8.056, -14.657, 16.254], [-8.845, -18.081, 16.038], [-6.968, -9.684, 19.668], [-8.99, -13.44, 19.9], [-10.4, -16.408, 19.775], [-10.37, -10.279, 20.209], [-12.725, -13.267, 20.022], [-6.938, -16.81, 19.591], [-5.513, -8.468, 22.943], [-7.267, -11.754, 22.943], [-9.02, -15.041, 22.943], [-8.993, -8.468, 22.943], [-10.747, -11.754, 22.943], [-12.501, -15.041, 22.943], [-9.002, -10.659, 25.963], [-10.756, -13.945, 25.963], [-12.51, -17.232, 25.963], [-12.483, -10.659, 25.963], [-7.276, -13.945, 25.963], [-9.03, -17.232, 25.963]]}, "structure_relaxed_by_DFT": {"cell_angstrom": [[-6.961, 0.0, 0.0], [-1.781, -9.859, 0.0], [0.0, 0.0, 31.463]], "elements": ["Si", "Si", "Ti", "Ti", "Ti", "Ti", "Si", "Si", "Si", "Si", "Si", "Si", "Si", "Si", "Ti", "Ti", "Ti", "Ti", "Si", "Si", "Si", "Si", "Si", "Si", "Si", "Si", "Ti", "Ti", "Ti", "Ti", "Si", "Si", "Si", "Si", "Si", "Si", "Si", "Si", "Ti", "Ti", "Ti", "Ti", "Si", "Si", "Si", "Si", "Si", "Si", "La", "La", "La", "La", "La", "La", "La", "La", "La", "La", "La", "La", "La", "La", "La", "La", "La", "La", "La", "La", "La", "La", "La", "La"], "positions_angstrom": [[-7.189, -1.939, 5.5], [-8.08, -6.868, 5.5], [-1.224, -4.316, 5.846], [-2.115, -9.245, 5.846], [-4.807, -1.156, 6.572], [-5.698, -6.085, 6.572], [-5.683, -3.538, 6.356], [-6.574, -8.467, 6.356], [-2.384, -0.308, 7.154], [-3.274, -5.237, 7.154], [-2.83, -2.762, 7.19], [-3.721, -7.691, 7.19], [-7.198, -4.496, 8.098], [-8.089, -9.425, 8.098], [-0.412, -1.949, 8.179], [-1.303, -6.878, 8.179], [-4.742, -3.685, 8.912], [-5.633, -8.614, 8.912], [-4.794, -1.136, 9.05], [-5.685, -6.065, 9.05], [-2.362, -2.85, 9.744], [-3.253, -7.779, 9.744], [-1.926, -0.384, 9.746], [-2.817, -5.313, 9.746], [-6.37, -2.126, 10.562], [-7.286, -7.042, 10.507], [-7.395, -4.484, 10.691], [-8.281, -9.425, 10.648], [-3.84, -1.311, 11.429], [-4.737, -6.244, 11.42], [-4.847, -3.683, 11.541], [-5.803, -8.62, 11.461], [-1.453, -0.511, 12.225], [-2.363, -5.397, 12.262], [-1.921, -2.952, 12.308], [-2.832, -7.878, 12.094], [-6.32, -4.678, 13.171], [-7.305, -9.549, 13.137], [-6.502, -2.108, 13.101], [-7.375, -7.004, 12.984], [-3.811, -3.881, 13.892], [-4.717, -8.856, 13.697], [-4.199, -1.297, 14.193], [-4.89, -6.368, 14.181], [-1.427, -2.995, 14.789], [-2.38, -7.946, 14.367], [-1.001, -0.421, 14.74], [-1.847, -5.602, 14.744], [-8.092, -11.658, 16.775], [-11.303, -14.153, 17.272], [-12.374, -17.422, 16.872], [-11.712, -11.004, 16.847], [-8.091, -14.654, 16.258], [-8.871, -18.118, 16.106], [-7.246, -9.741, 19.938], [-9.063, -13.184, 20.194], [-10.667, -16.47, 20.093], [-10.678, -9.991, 20.195], [-12.636, -13.11, 20.257], [-7.276, -16.508, 19.846], [-5.489, -8.55, 23.079], [-7.243, -11.836, 23.079], [-8.997, -15.122, 23.079], [-8.97, -8.55, 23.079], [-10.724, -11.836, 23.079], [-12.478, -15.122, 23.079], [-8.979, -10.74, 26.099], [-10.733, -14.026, 26.099], [-12.487, -17.313, 26.099], [-12.46, -10.74, 26.099], [-7.253, -14.026, 26.099], [-9.006, -17.313, 26.099]]}, "work_of_adhesion_is_capped": "The calculated work to part is larger than the metal's own work of cohesion, so the work of adhesion is the latter. The work to part is the interface's, and a margin of under about 0.1 J/m² doesn't settle which would break first.", "notes_on_the_results": {"warnings": ["The first layer's atoms have moved sideways against one another by 0.7 Å in rms, so that layer has turned or rearranged under the rest of the film, and the results are for that structure. In PET-MAD this placing takes 2.58 J/m² to part, against a median of 2.55 for all 16.", "The ceramic's top, from which the height is taken, is at its highest Si, and 0.22 Å above the bare face's. Of the atoms in its outer 1 Å, 3 of 6 Si have risen by 0.18 to 0.22 Å, 1 of 2 Ti has risen by 0.12 Å and 1 of 6 Si has sunk by 0.20 Å. The rest have kept their heights within 0.1 Å.", "By PET-MAD's energies of known phases, these two would react, by 0.44 eV an atom. This is their contact before any new phase has grown."]}, "run_times": ["search of a film's placings with PET-MAD (72 atoms): 52 s on 16 vCPUs (Intel Xeon).", "r²SCAN+rVV10 relaxation of a slab, 5 runs (24 to 72 atoms): 52 to 595 s each on 16 vCPUs (AMD EPYC, Intel Xeon)."]}